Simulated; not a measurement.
{"formula": "Na2Mn3Br8", "space_group": "R-3m", "property": "relaxed structure and formation energy", "method": {"name": "r²SCAN+U+rVV10 (U = 1.7 eV on Mn)", "program": "dft", "known_error": "On oxides and halides with a U in our tests, it missed measured formation enthalpies by 0.03 eV per atom and volumes by 2% on average. Its competing phases and elements may have used any of our builds. Put on one zero, their energies agreed within 0.13 meV per atom in nine of ten, but about one magnetic run in fifty ended in another state."}, "notes": ["A learned potential took the relaxation's first steps, and DFT finished it. No distortion of lower symmetry was looked for, except any that an order of spins or orbitals brings, so the crystal may be unstable against one.", "The hull is built from a list of measured and predicted phases of these elements, in the same method. Most of those were relaxed by a learned potential and then loosely by DFT, which in a few left the potential's cell as it was.", "The energies of the metals with a U, and of O₂, F₂ and Cl₂, each have a shift that is fitted to measured formation enthalpies.", "A label such as Br1 counts that element's sites, in the structure's order.", "The formation energy is relative to bcc Na, Mn's fitted energy and solid Br₂.", "Our list of phases has no other structure of this formula, so none was compared.", "Its gap is called direct or indirect in the zone of the magnetic cell, which is twice as large as the crystal's primitive cell and folds its bands.", "In our tests on five chlorides and bromides, the gap in r²SCAN with a U was up to 1.5 eV too narrow.", "r²SCAN+U+rVV10 can choose the wrong magnetic order, or give one to a crystal that really has none."], "values": {"formation_energy_eV_per_atom": -1.405, "energy_above_hull_meV_per_atom": 21, "band_gap_eV": 3.78, "gap_is_direct": true, "least_direct_gap_eV": 3.78, "density_g_per_cm3": 3.89, "volume_Å3_per_atom": 27.91, "magnetic_order": "antiferromagnetic", "kind_of_order_is_decided_in_this_method": true, "net_moment_μB_per_formula_unit": 0.0, "dimensions_of_bonding": 3, "is_polar": false, "nearest_neighbours_Å": {"Mn–Br": 2.69, "Na–Br": 2.95}, "neighbours": {"Na": "6 Br (3 at 2.95 and 3 at 2.97 Å) [NaBr₆ trigonal prism]", "Mn": "6 Br (4 at 2.69 and 2 at 2.71 Å) [MnBr₆ octahedron]", "Br1": "3 Mn at 2.71 Å", "Br2": "2 Mn at 2.69 Å and 2 Na at 2.95 and 2.97 Å"}, "shortest_distances_of_other_pairs_Å": {"Mn–Mn": 3.89}, "lowest_mixture_of_other_formulas": [{"formula": "MnBr2", "space_group": "P-3m1", "share_of_atoms": 0.692, "formation_energy_eV_per_atom": -1.259, "structure_is_from": "the Materials Project"}, {"formula": "NaBr", "space_group": "Fm-3m", "share_of_atoms": 0.308, "formation_energy_eV_per_atom": -1.8, "structure_is_from": "the Materials Project"}], "energy_above_that_mixture_meV_per_atom": 21}, "structure": {"cell": {"a": 7.788, "c": 20.719}, "sites": [["Na", "6c", 0, 0, 0.3379], ["Mn", "9d", 0.5, 0, 0.5], ["Br", "6c", 0, 0, 0.0932], ["Br", "18h", 0.1616, 0.8384, 0.2402]], "relaxed_in": "r²SCAN+U+rVV10 (U = 1.7 eV on Mn)", "before_relaxation": {"source": "a calculated one, made by putting other elements into a structure from the Materials Project or the Crystallography Open Database and relaxing it with the learned potential PET-OMat", "space_group": "R-3m", "cell": {"a": 7.917, "c": 20.976}, "sites": [["Na", "6c", 0, 0, 0.3389], ["Mn", "9d", 0.5, 0, 0.5], ["Br", "6c", 0, 0, 0.0956], ["Br", "18h", 0.1594, 0.8406, 0.2388]]}}, "notes_on_the_results": {"notes": ["Through its 6 Br, Na shares edges with 3 Na and 3 Mn, and corners with 6 Mn. Through its 6 Br, Mn shares edges with 2 Na and 4 Mn, and corners with 4 Na.", "The relaxed crystal is itself among the listed phases, one built by analogy with a form of Na₂Mn₃Cl₈.", "Occupations of the d shells' natural orbitals, out of 1 for each spin, with U = 1.7 eV on Mn: Mn, majority 1.00 × 5 and minority 0.10 × 2, 0.02 × 3."]}, "run_times": {"relaxation_and_ground_state": ["The learned potential PET-OMat, first guess at the structure, which DFT may not use (13 atoms): 6 s on 4 vCPUs (AMD EPYC).", "r²SCAN+U+rVV10 single point, 4 runs (13 atoms, spin-polarised): from 8 s (16 k-points, light settings) to 10 s (32 k-points, light settings) on 4 vCPUs (AMD EPYC), summing to 37 s.", "r²SCAN+U+rVV10 single point, 8 runs (spin-polarised): from 7 s (26 atoms, 16 k-points, light settings) to 13 s (26 atoms, 64 k-points) on 16 vCPUs (AMD EPYC), summing to 77 s.", "r²SCAN+U+rVV10 relaxation (13 atoms, 3×3×3 k-mesh, spin-polarised, 5 steps): 10 s on 16 vCPUs (AMD EPYC).", "r²SCAN+U+rVV10 single point with band energies, 2 runs (26 atoms, 64 k-points, spin-polarised): 26 s (bands at 30 k-points) and 46 s (bands at 51 k-points) on 16 vCPUs (AMD EPYC).", "Together these used 45 vCPU-minutes."]}}